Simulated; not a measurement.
{"formula": "PdSe2", "space_group": "Pa-3", "property": "relaxed structure and ground state", "method": {"name": "vdW-DF-cx", "program": "VASP 6.6.1", "in_general": "The crystal is relaxed with density functional theory in VASP, a plane-wave PAW code, using vdW-DF-cx, a nonlocal van der Waals functional, with spin. DFT starts from a learned potential's guess (PET-MAD or PET-OMat) where that lies near the starting structure, and from the starting structure too where the guess goes far. A few collinear magnetic orders are tried wherever a moment survives, and the relaxation keeps the starting symmetry unless such an order lowers it. All this is at 0 K, for perfectly ordered crystals, without zero-point energy, spin–orbit coupling or a Hubbard U. VASP gives the energies, forces and stresses, and our own optimiser moves the atoms and the cell, with the stress corrected for the finite cutoff."}, "structure": {"cell": {"a": 6.181}, "sites": [["Pd", "4a", 0, 0, 0], ["Se", "8c", 0.3847, 0.3847, 0.3847]], "relaxed_in": "vdW-DF-cx", "starting_structure": "a measured one from the Crystallography Open Database", "before_relaxation": {"space_group": "Pbca", "cell": {"a": 5.72, "b": 5.8, "c": 7.67}, "sites": [["Pd", "4a", 0, 0, 0], ["Se", "8c", 0.11, 0.12, 0.41]]}}, "values": {"volume_Å3_per_atom": 19.68, "density_g_per_cm3": 7.43, "formation_energy_eV_per_atom": -0.275, "band_gap_eV": 0.0, "magnetic_order": "none"}, "measured": ["The calculation began from the structure of COD 1539273 (Naturwissenschaften 44, 229, 1957)."], "notes_on_the_results": {"notes": ["Relaxed PdSe₂: space group Pa-3, 12 atoms in the primitive cell, 19.68 Å³ per atom, 7.43 g/cm³", "The crystal began in space group Pbca with 12 atoms in the primitive cell, and ended within 0.03 Å of this higher symmetry.", "Neighbours: Pd has 6 Se at 2.58 Å [PdSe₆ octahedron, angles 86 to 94°]. Se has 1 Se at 2.47 Å and 3 Pd at 2.58 Å.", "The strongest bonds, judged by their lengths, began as layers and now form a three-dimensional network. A bond that joins them, Pd–Se, has shortened from 3.28 to 2.58 Å.", "DFT ends in this structure from a learned potential's guess, which lay near the starting structure.", "Formation energy: −0.275 eV per atom, from fcc Pd (space group Fm-3m) and trigonal Se (space group P3_121).", "Magnetism: no moments. No lower state came from starting with parallel spins.", "Band gap (vdW-DF-cx): none, so it is a metal. The density of states at the Fermi level, averaged over about 0.1 eV, is 0.57 per eV per atom."]}, "run_times": {"this_calculation": ["VASP, vdW-DF-cx single point, 3 runs (12 atoms, light settings): from 44 s (96 k-points) to 2.4 min (96 k-points, spin-polarised) on 16 vCPUs (AMD EPYC), summing to 4.1 min.", "The learned potential PET-OMat, finite-difference Hessian to precondition DFT's relaxation, 3 runs (12 atoms): 9 to 10 s each on 4 vCPUs (AMD EPYC), summing to 28 s.", "VASP, vdW-DF-cx relaxation, 3 runs (12 atoms): from 3.4 min (96 k-points, 4 steps) to 24 min (36 k-points, 18 steps) on 16 vCPUs (AMD EPYC), summing to 34 min.", "VASP, vdW-DF-cx single point with band energies (12 atoms, 200 k-points, bands at 91 k-points): 3.8 min on 16 vCPUs (AMD EPYC).", "Together these used 11 vCPU-hours."]}}